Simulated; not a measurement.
{"film": "amorphous In–Ga–Zn oxide (In:Ga:Zn = 1:3:2)", "defect": "one H in an oxygen vacancy", "method": "Plane-wave PAW DFT in VASP 6.6.1, with the potentials In_d, Ga_d_GW, Zn, O and H, at 450 eV, in a periodic amorphous cell of about 72 metal atoms, made self-consistent at the one k-point (¼, ¼, ¼). Each run begins with a rough one in PBEsol, which in a charged cell gives a BRMIX warning, as it starts from neutral atoms. Every run is a single point at a structure that r²SCAN relaxed in our DFT code, in a cell that a learned potential had quenched. A defect's structure is a minimum from a search about one site. It needn't be the lowest there, nor its charge the stable one. The cell has one defect for about 100 O, and a uniform background cancels any charge. Its O are matched to the perfect film's by the least movement, which also names any vacant site, and a distance from the defect is from the nearest of that site and its H. r²SCAN and LAK are meta-GGAs, and HSE06 is a screened hybrid. A shift is a core electron's binding energy, as XPS sees it, less its element's mean in the perfect cell. An initial-state shift has no hole, and is that of the depth of r²SCAN's 1s level, for the metals too. A shift with the hole comes from the cost in total energy of taking an electron from one atom's O 1s, In 3d, Ga 2p or Zn 2p shell and out of the cell, while the valence electrons relax, without spin, and the atoms and the other core electrons are held. That cost less the 1s level's depth is set against its mean over eight O, or two atoms of that metal, drawn at random from the perfect cell, and the difference is added to the initial-state shift. A defect's cell is aligned with the perfect one on the levels of the half of the atoms that lie furthest from the defect. The atoms described are any hydroxyl's O, the nearest metal to any H on metal and, where electrons are trapped, the nearby metal or pair of metals whose spheres gain most s electrons in r²SCAN. Beside an H, those must also match the metals that hold the electrons in our DFT code. If that leaves no O or no metal, the most changed one is added, which is that within 4 Å whose 1s level the defect moves most, up or down. In, Ga and Zn count as bonded to O within 2.65, 2.35 and 2.5 Å, and to H within 2.45, 2.2 and 2.25, and H to O within 1.3.", "film's_making": "The film is modelled by 8 cubic, periodic and stoichiometric cells of 168 atoms, with no surface and no hydrogen of their own. A learned potential cooled each from a melt, at 10 K/ps from 1,900 to 700 K, at no pressure. r²SCAN relaxed the cells to zero pressure, though a cube keeps a shear stress of about 1 GPa, and aged them: it put a vacancy (neutral, and +2) or a proton at each O, or a hydride beside each metal atom, relaxed, undid that and relaxed again, and kept any form that was over 0.04 eV lower with no O–O or metal–metal bond. A wider search can still find lower ones. A sputtered or ALD film isn't made so, and its structure may differ.", "known_errors": "An initial-state shift can have the wrong sign beside a defect: in our first 450 or so defects, r²SCAN's hole added 0.4 to 1.0 eV at a hydroxyl, and took 0.3 to 1.0 eV from a metal with trapped electrons, 0.2 ± 0.1 from a hydride's metal and 0.1 ± 0.2 from an O beside a vacancy. Beside a charged defect that was alone, with no free carriers, the shifts would be roughly 0.2 eV higher for each positive charge and lower for each negative one, which can be 100% of them, and that isn't added. The few drawn atoms leave the zero of the shifts with a hole unsure by about 0.04 eV, or 8% of a shift of 0.5 eV. In five defects' cells, a cutoff of 600 eV or four k-points moved r²SCAN's shifts by at most 0.01 eV, or 2% of their mean size. Between gases, such shifts were within about 5% of those of PySCF with all electrons, though each metal had only two or three gases. No larger cell was tried, and no second code has repeated a film.", "lab_check": "Against hydroxyls' measured O 1s shifts in eight crystalline hydroxides and oxyhydroxides, r²SCAN's were 14% (0.16 eV) off on average, mostly too small, which passes our bar of 25%. LAK's and HSE06's were 12% off. In amorphous InGaZnO₄, ZnGa₂O₄ and ZnAl₂O₄, seven separations of O 1s from a metal's line, less the same in that metal's own oxide, were 92% (0.23 eV) off in r²SCAN, which misses that bar, though the sources themselves scatter by 0.1 to 0.3 eV. The shifts of metal–metal bonds in GaSe and InSe had the right sign and were 33% too small, but are too few for a test. No shift at a vacancy or a hydride was checked.", "series": "XPS shifts: single H atoms in oxygen vacancies in amorphous In–Ga–Zn oxide (In:Ga:Zn = 1:3:2)", "cell": {"name": "cell 5, site 165", "atoms_with_no_defect": "In12 Ga36 Zn24 O96", "side_Å": 12.89, "film's_density_g/cm³": 5.48}, "charge": "−1", "hydrogen_is": "H on metal", "metals_about_the_vacant_site_in_the_perfect_film": "Ga2Zn", "atoms_within_4_Å_of_the_defect_or_described_below,_by_their_numbers_in_this_cell,_xyz_in_Å": "the vacant site: 2.53 1.57 2.49; H 167: 0.00 0.00 0.00; Zn 58: 2.13 1.59 1.34; Ga 44: -1.37 0.72 -0.11; Ga 27: 2.27 3.16 3.19; O 76: 2.99 -0.10 1.73; Ga 38: 4.13 0.19 3.16; Ga 36: 1.61 0.18 -1.64; O 132: 1.71 1.72 -0.59; O 140: 1.84 -1.49 -0.85; O 104: 2.81 0.28 4.76; O 142: -2.27 -0.35 -1.43; O 144: -2.18 0.78 1.57; O 131: 5.16 1.81 3.47; O 141: 3.23 3.21 4.84; O 153: -1.77 2.27 -0.97; O 77: 0.41 0.17 -3.07; Zn 49: 0.92 0.16 4.74; Ga 41: -1.17 -0.78 -2.92; O 112: 0.65 3.82 3.94; O 74: 3.31 4.78 2.81; Ga 32: 0.81 -2.95 -1.47; O 162: -0.78 -2.43 -2.26; O 152: 0.27 -1.02 3.29; Zn 71: -1.43 -0.05 3.15; Zn 64: 4.96 3.78 3.98; O 126: 2.81 4.44 0.19; Zn 66: 3.55 -1.30 0.34; O 106: 5.74 -0.40 2.13; Ga 39: 3.60 2.03 6.16", "about_this_form": ["Its H is bonded as at charge +1, and metals nearby trap the two further electrons. Except in Ga-rich films with no In, such forms nearly always lie over their site's form at +1 in HSE06, even with the Fermi level at the conduction edge.", "The film doesn't go back once this defect is undone, so its changes include a lasting rearrangement."], "atoms": [{"line": "O 1s of atom 140", "is": "the most changed O within 4 Å", "neighbours_(and_how_many_O_each_metal_has)": "Ga at 1.87 Å (4 O), Ga at 1.89 Å (4 O), Zn at 2.10 Å (4 O)", "from_the_defect_Å": 2.52, "in_the_perfect_film": "Ga at 1.81 Å (4 O), Ga at 1.82 Å (4 O)", "moved_from_there_Å": 0.57, "initial-state_shift_in_r²SCAN_eV": 0.16, "of_which_the_change_from_the_perfect_film_eV": 0.96, "shift_with_the_hole_eV": {"r²SCAN": 0.18, "LAK": 0.19, "HSE06": 0.2}}, {"line": "Ga 2p of atom 44", "is": "the nearest metal to an H on metal", "neighbours": "O at 1.82, 1.86 and 1.93 Å; H at 1.55 Å; nearest metal Ga at 3.20 Å", "from_the_defect_Å": 1.55, "in_the_perfect_film": "O at 1.81, 1.85, 1.86 and 1.91 Å; nearest metal Zn at 3.20 Å", "moved_from_there_Å": 0.26, "initial-state_shift_in_r²SCAN_eV": -0.26, "of_which_the_change_from_the_perfect_film_eV": 0.04, "shift_with_the_hole_eV": {"r²SCAN": -0.38, "LAK": -0.39, "HSE06": -0.43}}, {"line": "Ga 2p of atom 27", "is": "a metal with a share of the trapped electrons", "neighbours": "O at 1.90, 1.91 and 1.96 Å; nearest metal Zn at 2.43 Å", "from_the_defect_Å": 1.75, "in_the_perfect_film": "O at 1.81, 1.87, 1.88 and 1.88 Å; nearest metal Zn at 2.81 Å", "moved_from_there_Å": 0.23, "s_electrons_gained_in_r²SCAN": 0.13, "initial-state_shift_in_r²SCAN_eV": -0.05, "of_which_the_change_from_the_perfect_film_eV": -0.07, "shift_with_the_hole_eV": {"r²SCAN": -0.45, "LAK": -0.45, "HSE06": -0.51}}, {"line": "Zn 2p of atom 58", "is": "a metal with a share of the trapped electrons", "neighbours": "O at 1.94 and 1.98 Å; nearest metal Ga at 2.43 Å", "from_the_defect_Å": 1.22, "in_the_perfect_film": "O at 1.93, 1.97, 2.00 and 2.03 Å; nearest metal Ga at 2.95 Å", "moved_from_there_Å": 1.58, "s_electrons_gained_in_r²SCAN": 0.12, "initial-state_shift_in_r²SCAN_eV": 0.94, "of_which_the_change_from_the_perfect_film_eV": 1.02, "shift_with_the_hole_eV": {"r²SCAN": 0.38, "LAK": 0.27, "HSE06": 0.35}}], "other_atoms_within_4_Å": {"columns": "the atom (and its neighbours), its distance from the defect in Å, its initial-state shift in r²SCAN, and the change in that from the perfect film, in eV", "rows": ["O 76 (GaZn2, was InGaZn2) 1.90 -0.23 0.01", "Ga 38 (5 O, was 6 O) 2.22 -0.02 -0.06", "Ga 36 (4 O) 2.30 0.27 0.52", "O 132 (Ga2Zn) 2.49 0.26 0.05", "O 104 (Ga2Zn) 2.62 -0.06 0.17", "O 142 (Ga3) 2.71 0.18 -0.15", "O 144 (InGaZn) 2.79 -0.25 -0.02", "O 131 (Ga2Zn) 2.81 -0.35 0.20", "O 141 (Ga2Zn) 2.94 -0.37 -0.23", "O 153 (GaZn2) 3.04 -0.70 0.01", "O 77 (Ga2Zn) 3.10 0.28 0.20", "Zn 49 (4 O) 3.11 -0.10 -0.18", "Ga 41 (4 O) 3.24 -0.10 0.05", "O 112 (Ga2Zn2) 3.27 0.24 -0.25", "O 74 (InGa2Zn) 3.31 0.01 -0.13", "Ga 32 (4 O) 3.40 0.20 0.45", "O 162 (Ga2Zn) 3.41 -0.34 0.17", "O 152 (InZn2, was InZn3) 3.45 -0.47 -0.39", "Zn 71 (4 O) 3.46 -0.02 0.02", "Zn 64 (5 O) 3.60 0.35 -0.02", "O 126 (Ga3) 3.68 0.13 0.19", "Zn 66 (4 O) 3.73 0.20 0.26", "O 106 (InGa2, was InGa2Zn) 3.78 -0.59 -0.32", "Ga 39 (4 O) 3.85 -0.19 -0.18"]}, "initial-state_shifts_in_r²SCAN_of_the_cell's_95_O": {"mean_change_from_the_perfect_film_of_the_16_within_4_Å_eV": 0.03, "greatest_eV": {"here": 1.06, "at_the_same_sites_in_the_perfect_film": 1.03}, "number_over_+0.8_eV": {"here": 3, "at_the_same_sites_in_the_perfect_film": 2}}, "rough_addition_to_the_shifts_beside_the_defect_if_it_were_alone,_with_no_background_or_free_carriers,_as_a_point_charge_in_the_film's_calculated_static_permittivity_eV": -0.23, "mean_seconds_for_one_hole_on_16_vCPUs,_with_the_last_two_starting_from_r²SCAN's_orbitals": {"the start in PBEsol": 279, "r²SCAN": 499, "LAK": 436, "HSE06": 3158}, "run_times": ["r²SCAN ground state, with core levels and field gradients, in VASP, 2 runs (168 atoms): 504 to 752 s each on 16 vCPUs (Intel Xeon).", "single points with a core hole in r²SCAN, then LAK, then HSE06, in VASP, 4 runs (168 atoms): 3,322 to 4,977 s each on 16 vCPUs (AMD EPYC, Intel Xeon).", "LAK ground state, with core levels and field gradients, in VASP (168 atoms): 754 s on 16 vCPUs (Intel Xeon).", "HSE06 ground state, with core levels and field gradients, in VASP (168 atoms): 2,965 s on 16 vCPUs (Intel Xeon)."]}